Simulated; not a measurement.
{"formula": "CrSO4·3H2O", "space_group": "Cc", "property": "a calculation that gave no result", "of": {"calculation": "Bader's analysis"}, "method": {"name": "Bader's analysis, for the crystal as relaxed in r²SCAN+U (U = 1 eV on Cr)", "program": "dft"}, "notes": ["The remaining notes are on the crystal's structure and ground state.", "In our tests on oxides, the gap in r²SCAN with a U missed measured ones by 0.5 eV on average, and was about as often too wide as too narrow.", "r²SCAN+U can choose the wrong magnetic order, or give one to a crystal that really has none."], "structure": {"cell": {"a": 5.629, "b": 13.271, "c": 7.485, "beta": 95.21}, "sites": [["Cr", "4a", 0, 0.134, 0], ["H", "4a", 0.0863, 0.1051, 0.3567], ["H", "4a", 0.0501, 0.3349, 0.5352], ["H", "4a", 0.1855, 0.3092, 0.7253], ["H", "4a", 0.2341, 0.1977, 0.2926], ["H", "4a", 0.3654, 0.0812, 0.7924], ["H", "4a", 0.3894, 0.0252, 0.9793], ["S", "4a", 0.2387, 0.3832, 0.0808], ["O", "4a", 0.021, 0.4406, 0.1118], ["O", "4a", 0.1685, 0.1321, 0.2562], ["O", "4a", 0.1829, 0.3005, 0.9518], ["O", "4a", 0.1996, 0.3091, 0.595], ["O", "4a", 0.3207, 0.0859, 0.9165], ["O", "4a", 0.3313, 0.3351, 0.2544], ["O", "4a", 0.4208, 0.4506, 0.0158]], "relaxed_in": "r²SCAN+U (U = 1 eV on Cr)", "starting_structure": "a measured one from the Crystallography Open Database"}, "ground_state": {"method": "r²SCAN+U", "program": "dft", "energy_above_hull_meV_per_atom": 62, "magnetic_order": "antiferromagnetic"}, "notes_on_the_results": {"notes": ["The DFT code has no result, since this run didn't finish."]}, "run_times": {"this_calculation": ["r²SCAN+U single point with Bader charges, stopped by an error, 2 runs (60 atoms, 80 k-points, spin-polarised): 7.0 to 12 min each on 16 vCPUs (AMD EPYC).", "r²SCAN+U single point with Bader charges, stopped by an error (60 atoms, 80 k-points, spin-polarised): 11 min on 32 vCPUs (AMD EPYC).", "Together these used 11 vCPU-hours."]}}